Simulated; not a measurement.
{"formula": "K3EuF7", "space_group": "Cm", "property": "Mössbauer parameters", "of": {"nucleus": "151Eu"}, "method": {"name": "r²SCAN", "program": "dft", "known_error": "In our tests its isomer shifts missed 26 measured ones by 1.3 mm/s on average, of a range of 14."}, "notes": ["The parameters are for atoms at rest. Velocities are for the γ ray of 21.54 keV. The coupling is eQVzz, for the ground level's tabulated quadrupole moment Q of +903 mb (Stone, IAEA, INDC(NDS)-0833, 2021).", "The isomer shift is against EuF₃, from the density at the nucleus by a straight line that is fitted to the measured shifts of 26 sites. It spreads the shifts of Eu(II) about half as widely again as they are measured. For Eu(III) it has held only in oxides and a fluoride. Beside Cl and Br, r²SCAN left that ion partly divalent, and its shift 4 mm/s too low. We haven't compared this nucleus's calculated couplings with measured ones.", "Spin–orbit coupling is left out, which can move the gradients at and beside Eu. In our tests it moved some heavy elements' by next to nothing, and Bi's in Bi₂Se₃ by over half.", "The gradients are those of the magnetic state, whose order, uneven filling of the orbitals or slight distortion can give a site a gradient or an asymmetry that the structure's symmetry forbids.", "The remaining notes are on the crystal's structure and ground state.", "r²SCAN puts Eu's filled 4f levels too high, which narrows the gap of a compound of divalent Eu or closes it, and its volume can be 5% too small. It also binds trivalent Eu too weakly, by about 0.6 eV for each Eu atom beyond its usual error, in our test against measurement.", "Beside the open 4f shell of trivalent Ce, Eu or Yb, the gap in r²SCAN usually opens at the 4f levels, and was 4 to 8 times too narrow in our tests on five oxides.", "r²SCAN can choose the wrong magnetic order, or give one to a crystal that really has none."], "caution": "The crystal's structure or ground state is in some doubt; see the notes after the results.", "structure": {"cell": {"a": 8.701, "b": 8.171, "c": 7.1, "beta": 125.4}, "sites": [["K", "2a", 0, 0, 0], ["K", "4b", -0.0012, 0.2661, 0.521], ["Eu", "2a", 0.4561, 0, 0.9872], ["F", "2a", 0.1362, 0, 0.7584], ["F", "2a", 0.3626, 0, 0.2225], ["F", "2a", 0.6452, 0, 0.8752], ["F", "4b", 0.1223, 0.3081, 0.2377], ["F", "4b", 0.3629, 0.2167, 0.7669]], "relaxed_in": "r²SCAN", "starting_structure": "a calculated one from the Alexandria database"}, "values": {"sites": {"Eu": {"isomer_shift_mm_per_s": 9.8, "quadrupole_coupling_mm_per_s": null}}}, "ground_state": {"method": "r²SCAN", "program": "dft", "energy_above_hull_meV_per_atom": 15, "magnetic_order": "ferromagnetic"}, "notes_on_the_results": {"notes": ["At Eu the calculation gives a quadrupole coupling eQVzz of −10.54 mm/s, from Vzz = −8.39 at 54° to its shortest bond (to F) and η = 0.03, with Vzz in 10²¹ V/m².", "No quadrupole coupling is given as a value, since the f shell isn't half full, and this calculation can't be relied on for which of its orbitals are filled.", "No hyperfine field is given, since in our tests at Eu and Gd its contact part was 3 to 8 times the whole measured field.", "The remaining notes are on the crystal's structure and ground state.", "Its Eu has a moment of about 6 μB, which marks it as trivalent, or nearly so. The real trivalent ion has no moment in its ground state, since its orbital moment, which is left out here, cancels its spin. r²SCAN also puts its one empty majority-spin 4f level at or just above the Fermi level, which closes any real gap or makes it far too narrow."]}, "run_times": {"this_property": ["r²SCAN single point with electric field gradients (11 atoms, 200 k-points, spin-polarised): 32 s on 16 vCPUs (AMD EPYC)."]}}